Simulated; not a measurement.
{"formula": "KNi2Te3", "space_group": "P-3m1", "property": "electric field gradients and quadrupole couplings", "method": {"name": "r²SCAN+rVV10", "program": "our DFT code", "known_error": "In our tests on 74 crystals, 83 quadrupole couplings of various elements lay typically 10% from the measured ones, and within 25% four times in five, though small ones can be far off."}, "notes": ["The gradients are for atoms at rest. Vzz is the tensor's principal value of largest size. A coupling is the size of eQVzz/h, for the isotope's tabulated quadrupole moment Q (Stone, IAEA, INDC(NDS)-0833, 2021). A site's number counts its element's sites in the structure's order.", "Spin–orbit coupling is left out, which can move the gradients at and beside Te. In our tests it moved some heavy elements' by next to nothing, and Bi's in Bi₂Se₃ by over half.", "The remaining notes are on the crystal's structure and ground state.", "Without spin–orbit coupling, a narrow gap in r²SCAN+rVV10 of a compound of Sb, Te, Hg or Tl can be too wide as well as too narrow."], "caution": "Some of these results are doubtful; see the notes after them.", "structure": {"cell": {"a": 7.554, "c": 6.596}, "sites": [["K", "2d", "1/3", "2/3", 0.3622], ["Ni", "1a", 0, 0, 0], ["Ni", "3e", 0.5, 0, 0], ["Te", "6i", 0.1709, 0.8291, 0.8093]], "relaxed_in": "r²SCAN+rVV10", "starting_structure": "a calculated one from the Alexandria database"}, "values": {"sites": {"K": {"Vzz_1e21_V_per_m2": -0.84, "asymmetry": 0.0, "Vzz_axis": "along c", "isotope": "39K", "quadrupole_coupling_size_MHz": 1.23, "highest_NQR_line_MHz": 0.613}, "Ni1": {"Vzz_1e21_V_per_m2": 0.37, "asymmetry": 0.0, "isotope": "61Ni", "quadrupole_coupling_size_MHz": 1.44, "highest_NQR_line_MHz": 0.721}, "Ni2": {"Vzz_1e21_V_per_m2": -7.05, "asymmetry": 0.07, "isotope": "61Ni", "quadrupole_coupling_size_MHz": 27.6, "highest_NQR_line_MHz": 13.8}, "Te": {"Vzz_1e21_V_per_m2": -11.8, "asymmetry": 0.53}}}, "ground_state": {"method": "r²SCAN+rVV10", "program": "our DFT code", "energy_above_hull_meV_per_atom": 56, "magnetic_order": "none"}, "notes_on_the_results": {"notes": ["The gradient at Ni1 and Ni2 is less sure than the known error says. In our repeats of gradients over 0.3 × 10²¹ V/m² that passed our other checks, our DFT code's and VASP's sizes differed by over a quarter at 17 of 48 sites of Ni and 12 of 44 of Ir, against 4% of all others.", "The remaining notes are on the crystal's structure and ground state.", "Another structure of this formula, one from Alexandria in space group R-3m, lies 8 meV per atom below the crystal."]}, "run_times": {"this_property": ["Our DFT code, r²SCAN+rVV10 single point with electric field gradients (12 atoms, 150 k-points): 39 s on 4 vCPUs (Intel Xeon)."]}}